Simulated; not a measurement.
{"formula": "SrLaTa2O3N3", "space_group": "P1", "property": "electronic permittivity and Born charges", "method": {"name": "HSE06 perturbation theory, with the ions held, on the structure from r²SCAN", "program": "dft", "known_error": "In our tests of HSE06 on 19 crystals without moments, the electronic permittivity was typically 2% from the measured one, and at worst 35% too low."}, "notes": ["The indices and the reflectance, at normal incidence, hold well below the gap and above the vibrations, and the polarisability is by Clausius and Mossotti's relation. A single permittivity is a mean over directions, and the single index and the reflectance follow from the mean electronic permittivity. The principal indices are listed lowest first, and the birefringence is their spread.", "Tensors have x along a and y in the plane of a and b, and a Born tensor is that of the atom at its site's listed position, with a row for each direction of the field. An element's sites are numbered in the structure's order.", "The structure's stability wasn't tested in HSE06.", "The values leave out spin–orbit coupling.", "The remaining notes are on the crystal's structure and ground state.", "The gap in r²SCAN is typically 20 to 30% too narrow, by our tests."], "caution": "Some of these results are doubtful; see the notes after them.", "values": {"electronic_permittivity": 6.56, "refractive_index": 2.56, "principal_refractive_indices": [2.371, 2.622, 2.679], "birefringence": 0.309, "reflectance_below_the_gap": 0.192, "electronic_polarisability_Å3_per_formula_unit": 20.5, "electronic_permittivity_tensor": [[6.44, 0.66, -0.11], [0.66, 6.16, -0.09], [-0.11, -0.09, 7.08]], "born_charges_e": [{"site": "Sr1", "mean": 2.51, "tensor": [[2.59, 0.06, -0.03], [0.07, 2.54, 0.05], [0.02, 0.12, 2.39]]}, {"site": "Sr2", "mean": 2.48, "tensor": [[2.53, -0.23, -0.05], [-0.21, 2.5, 0.08], [0.05, 0.05, 2.41]]}, {"site": "La1", "mean": 4.3, "tensor": [[4.62, -0.56, -0.01], [-0.53, 4.24, -0.21], [-0.17, -0.1, 4.05]]}, {"site": "La2", "mean": 4.31, "tensor": [[4.68, 0.09, 0.02], [0.26, 4.31, -0.15], [-0.21, -0.34, 3.96]]}, {"site": "Ta1", "mean": 7.35, "tensor": [[7.3, 0.46, -0.4], [1.3, 6.9, -0.09], [-0.79, 0.07, 7.84]]}, {"site": "Ta2", "mean": 7.4, "tensor": [[7.23, 1.6, -0.24], [0.59, 7.22, -0.01], [0.29, -0.03, 7.75]]}, {"site": "Ta3", "mean": 7.34, "tensor": [[7.18, 1.31, -0.43], [0.37, 7.11, -0.23], [-0.72, -0.24, 7.72]]}, {"site": "Ta4", "mean": 7.49, "tensor": [[7.52, 0.46, -0.29], [1.17, 7.03, -0.15], [0.38, -0.08, 7.91]]}, {"site": "O1", "mean": -3.16, "tensor": [[-3.18, 1.32, -0.12], [1.73, -4.1, -0.08], [-0.16, -0.18, -2.18]]}, {"site": "O2", "mean": -3.15, "tensor": [[-4.04, 1.64, 0.07], [1.17, -3.1, -0.04], [0.04, -0.07, -2.3]]}, {"site": "O3", "mean": -3.21, "tensor": [[-3.59, -1.28, 0.42], [-1.41, -3.53, -0.18], [0.41, -0.15, -2.5]]}, {"site": "O4", "mean": -3.19, "tensor": [[-3.54, -1.5, 0.18], [-1.5, -3.58, 0.04], [0.23, 0.06, -2.46]]}, {"site": "O5", "mean": -3.2, "tensor": [[-3.99, 1.45, 0.31], [1.14, -3.24, 0.29], [0.34, 0.27, -2.37]]}, {"site": "O6", "mean": -3.23, "tensor": [[-3.26, 1.28, -0.07], [1.84, -4.32, -0.17], [-0.07, -0.12, -2.1]]}, {"site": "N1", "mean": -3.9, "tensor": [[-2.41, -0.02, -0.72], [-0.27, -2.91, -0.38], [-0.28, -0.02, -6.38]]}, {"site": "N2", "mean": -4.21, "tensor": [[-5.26, -2.67, -0.19], [-2.7, -4.85, 0.13], [-0.05, 0.21, -2.51]]}, {"site": "N3", "mean": -3.95, "tensor": [[-3.4, -0.18, 1.09], [-0.05, -2.28, 0.71], [0.62, 0.35, -6.17]]}, {"site": "N4", "mean": -3.83, "tensor": [[-2.38, -0.27, -0.64], [-0.1, -2.88, -0.56], [-0.3, -0.3, -6.23]]}, {"site": "N5", "mean": -4.17, "tensor": [[-5.13, -2.8, -0.11], [-2.55, -4.8, 0.28], [-0.21, 0.33, -2.57]]}, {"site": "N6", "mean": -3.98, "tensor": [[-3.43, -0.14, 1.2], [-0.31, -2.26, 0.67], [0.58, 0.17, -6.24]]}]}, "structure": {"cell": {"a": 5.646, "b": 5.652, "c": 8.292, "alpha": 89.95, "beta": 89.92, "gamma": 89.09}, "sites": [["Sr", "1a", 0, 0, 0], ["Sr", "1a", 0.5019, 0.5237, 0.4972], ["La", "1a", 0.505, 0.4974, 0.9989], ["La", "1a", 1.0023, 0.0331, 0.5009], ["Ta", "1a", 0.0063, 0.5191, 0.755], ["Ta", "1a", 0.4925, 0, 0.7563], ["Ta", "1a", 0.505, 0.0224, 0.2557], ["Ta", "1a", 0.9945, 0.5061, 0.2555], ["O", "1a", 0.1999, 0.2154, 0.7583], ["O", "1a", 0.214, 0.2238, 0.2126], ["O", "1a", 0.2932, 0.7127, 0.2142], ["O", "1a", 0.7055, 0.2941, 0.7195], ["O", "1a", 0.786, 0.8013, 0.7069], ["O", "1a", 0.7949, 0.8043, 0.2647], ["N", "1a", 0.0307, 0.4905, 0.4858], ["N", "1a", 0.2871, 0.7149, 0.7561], ["N", "1a", 0.4413, 0.0126, 0.4845], ["N", "1a", 0.53, 0.0046, 0.9855], ["N", "1a", 0.7158, 0.2934, 0.2516], ["N", "1a", 0.9438, 0.5239, 0.985]], "relaxed_in": "r²SCAN", "starting_structure": "a calculated one from the Materials Project"}, "ground_state": {"method": "r²SCAN", "program": "dft", "energy_above_hull_meV_per_atom": 44, "magnetic_order": "none"}, "notes_on_the_results": {"notes": ["Where the gap without exact exchange is narrow or closed, as it is here, HSE06's electronic permittivity can be far off."]}, "run_times": {"this_property": ["HSE06 single point (20 atoms, 36 k-points): 54 s on 16 vCPUs (Intel Xeon).", "HSE06 DFPT permittivity and Born charges with their ground state (20 atoms, 36 k-points, further k-points of its own for the field's response): 2.2 min on 32 vCPUs (AMD EPYC).", "Together these used 86 vCPU-minutes."]}}